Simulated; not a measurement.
{"formula": "Y4CuAg", "space_group": "P4/mmm", "property": "electric field gradients and quadrupole couplings", "method": {"name": "r²SCAN", "program": "dft", "known_error": "In our tests on 74 crystals, none a known magnet or with a U, 83 quadrupole couplings lay typically 10% from the measured ones, but small ones can be far off, and in four salts with nearly degenerate d orbitals Fe's Mössbauer splittings were mostly 1.6 to 3 times too large."}, "notes": ["The gradients are for atoms at rest. Vzz is the tensor's principal value of largest size. A coupling is the size of eQVzz/h, for the isotope's tabulated quadrupole moment Q (Stone, IAEA, INDC(NDS)-0833, 2021). A site's number counts its element's sites in the structure's order.", "The gradients are those of the magnetic state, whose order, uneven filling of the orbitals or slight distortion can give a site a gradient or an asymmetry that the structure's symmetry forbids. Where it makes a site's atoms differ, the largest is given. An NQR line leaves out the hyperfine field of that order, which would split it.", "The remaining notes are on the crystal's structure and ground state.", "r²SCAN can give a metal moments that are too large, or that the real one lacks, and can choose the wrong order."], "caution": "Some of these results are doubtful; see the notes after them.", "values": {"sites": {"Y1": {"Vzz_1e21_V_per_m2": -0.86, "asymmetry": 0.0}, "Y2": {"Vzz_1e21_V_per_m2": 0.58, "asymmetry": 0.0}, "Cu": {"Vzz_1e21_V_per_m2": -0.26, "asymmetry": 0.0, "Vzz_axis": "along c", "isotope": "63Cu", "quadrupole_coupling_size_MHz": 1.36, "highest_NQR_line_MHz": 0.679}, "Ag": {"Vzz_1e21_V_per_m2": -1.68, "asymmetry": 0.0}}}, "structure": {"cell": {"a": 3.555, "c": 12.416}, "sites": [["Y", "2g", 0, 0, 0.35], ["Y", "2h", 0.5, 0.5, 0.1353], ["Cu", "1a", 0, 0, 0], ["Ag", "1d", 0.5, 0.5, 0.5]], "relaxed_in": "r²SCAN", "starting_structure": "a calculated one from the Alexandria database"}, "ground_state": {"method": "r²SCAN", "program": "dft", "energy_above_hull_meV_per_atom": 46, "magnetic_order": "antiferromagnetic"}, "notes_on_the_results": {"notes": ["At Cu, a coarser mesh of k-points changes the gradient by 9%.", "By Löwdin's projections, Cu's d orbitals hold 9.71 electrons, and dxy + dx²−y² − (dxz + dyz)/2 − dz² is 0.00, with z along the axis of Vzz. These counts move charge from anions to cations, so they compare only between sites with like neighbours, and to about 0.03 electron. A positive imbalance makes Vzz more positive, but uneven p orbitals, which aren't counted, often outweigh it.", "At Y1, Y2 and Ag, a coarser mesh of k-points may change the gradient by up to a quarter, or by 0.04 × 10²¹ V/m² where it is small."]}, "run_times": {"this_property": ["r²SCAN single point with electric field gradients, 2 runs (6 atoms, spin-polarised): 69 s (1,176 k-points) and 1.8 min (2,560 k-points) on 16 vCPUs (AMD EPYC).", "r²SCAN single point (6 atoms, 588 k-points, spin-polarised): 2.0 min on 4 vCPUs (AMD EPYC).", "Together these used 55 vCPU-minutes."]}}